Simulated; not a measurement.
{"formula": "ErTmO2(CN2)", "space_group": "P3m1", "property": "band gap", "method": {"name": "HSE06, without phonons or spin–orbit coupling", "program": "our DFT code", "known_error": "In our tests on crystals other than halides to which it gave 4 to 6 eV, HSE06 missed 14 measured band gaps by 0.4 eV on average, nearly always too narrow, and 28 edges of absorption by as much, either way."}, "notes": ["Real 4f levels can lie within the gap, and absorb light below it.", "Coordinates of k are in the reciprocal axes of the conventional cell.", "The remaining notes are on the crystal's structure and ground state.", "Er and Tm are calculated as trivalent, with their 4f electrons held in the core, so those moments and levels are left out. Their PAW files are pslibrary's, regenerated with an added f projector that was set by agreement with VASP.", "Tm's empty 4f level may really lie below the conduction band, and narrow the gap."], "values": {"band_gap_eV": 5.25, "gap_type": "direct", "valence_top_at": "Γ", "conduction_bottom_at": "Γ", "least_direct_gap_eV": 5.25}, "structure": {"cell": {"a": 3.642, "c": 8.096}, "sites": [["Er", "1a", 0, 0, 0], ["Tm", "1b", "1/3", "2/3", 0.352], ["C", "1c", "2/3", "1/3", 0.6754], ["O", "1a", 0, 0, 0.2797], ["O", "1b", "1/3", "2/3", 0.0748], ["N", "1c", "2/3", "1/3", 0.524], ["N", "1c", "2/3", "1/3", 0.827]], "relaxed_in": "r²SCAN", "starting_structure": "a calculated one from the Open Quantum Materials Database"}, "ground_state": {"method": "r²SCAN", "program": "our DFT code", "energy_above_hull_meV_per_atom": 0, "band_gap_eV": 4.42, "magnetic_order_without_4f_moments": "none"}, "notes_on_the_results": {"notes": ["The valence bands are as high at a point near k = (0.05, 0, 0.11), to within 0.01 eV."]}, "run_times": {"this_property": ["Our DFT code, HSE06 single point with band energies (7 atoms, 75 k-points, bands at 4 k-points): 30 s on 16 vCPUs (Intel Xeon)."]}}